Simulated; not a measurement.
{"formula": "BaAgScSeS2", "space_group": "Cmcm", "property": "dielectric response", "method": {"name": "r²SCAN perturbation theory, at 0 K", "program": "dft"}, "notes": ["In our tests on crystals that have gaps under 1.5 eV and no Pb or Bi, the electronic permittivity was up to 40% off.", "The indices and the reflectance, at normal incidence, hold well below the gap and above the vibrations, and the polarisability is by Clausius and Mossotti's relation. A single permittivity is a mean over directions, and the single index and the reflectance follow from the mean electronic permittivity. The principal indices are listed lowest first, and the birefringence is their spread.", "Tensors have x along a and y in the plane of a and b, and a Born tensor is that of the atom at its site's listed position, with a row for each direction of the field.", "The listed frequencies are harmonic, at Γ and transverse, with each degenerate set given once. Stability away from Γ wasn't calculated.", "The remaining notes are on the crystal's structure and ground state.", "r²SCAN puts Cu's and Ag's filled d levels too high, so such a compound's gap is typically 0.6 to 1.1 eV too narrow, and can close."], "caution": "Some of these results are doubtful; see the notes after them.", "structure": {"cell": {"a": 4.047, "b": 13.87, "c": 10.27}, "sites": [["Ag", "4c", 0, 0.463, 0.25], ["Ba", "4c", 0, 0.7563, 0.25], ["Sc", "4a", 0, 0, 0], ["Se", "4c", 0, 0.0794, 0.25], ["S", "8f", 0, 0.3743, 0.0427]], "relaxed_in": "r²SCAN", "starting_structure": "a calculated one from the Open Quantum Materials Database"}, "values": {"static_permittivity": 27.7, "electronic_permittivity": 6.82, "ionic_permittivity": 20.8, "refractive_index": 2.61, "principal_refractive_indices": [2.441, 2.669, 2.719], "birefringence": 0.278, "reflectance_below_the_gap": 0.199, "electronic_polarisability_Å3_per_formula_unit": 22.7, "static_permittivity_tensor": [[40.4, 0, 0], [0, 15.3, 0], [0, 0, 27.3]], "electronic_permittivity_tensor": [[7.12, 0, 0], [0, 5.96, 0], [0, 0, 7.39]], "born_charges_e": [{"site": "Ag", "mean": 0.38, "tensor": [[0.41, 0, 0], [0, 0.33, 0], [0, 0, 0.4]]}, {"site": "Ba", "mean": 2.98, "tensor": [[2.55, 0, 0], [0, 3.88, 0], [0, 0, 2.52]]}, {"site": "Sc", "mean": 3.95, "tensor": [[4.88, 0, 0], [0, 2.26, 0.16], [0, 0.23, 4.72]]}, {"site": "Se", "mean": -2.35, "tensor": [[-1.85, 0, 0], [0, -1.99, 0], [0, 0, -3.21]]}, {"site": "S", "mean": -2.48, "tensor": [[-2.99, 0, 0], [0, -2.24, 0.21], [0, 0.3, -2.21]]}], "infrared_active_frequencies_cm-1": [40, 65, 83, 87, 101, 105, 113, 114, 148, 178, 192, 201, 215, 246, 282, 304], "permittivity_that_each_adds": [1.18, 0.01, 1.61, 1.53, 0.01, 0.91, 2.51, 9.44, 2.34, 0.0, 0.04, 0.1, 0.47, 0.48, 0.19, 0.02], "other_optical_frequencies_cm-1": [44, 46, 67, 76, 80, 81, 106, 106, 136, 150, 150, 175, 189, 221, 232, 283, 285], "highest_polar_longitudinal_frequency_cm-1": 309}, "ground_state": {"method": "r²SCAN", "program": "dft", "energy_above_hull_meV_per_atom": 94, "magnetic_order": "none"}, "notes_on_the_results": {"notes": ["The k-mesh may be coarse for the vibrations. It wasn't refined further, since a small error in their forces would change the static permittivity by under 4%.", "Of the 20.8 that the ions add to the mean permittivity, 9.44 comes from the vibration at 114 cm⁻¹ (kinetic energy 53% S, 26% Sc and 17% Ba), 2.51 from that at 113 cm⁻¹ (59% Ba and 31% S) and 2.34 from that at 148 cm⁻¹ (67% Sc and 24% Se). The lowest vibration that adds 0.1 or more is at 40 cm⁻¹ (59% Ba, 15% Ag and 11% Sc), and adds 1.18. The polar vibrations' mean frequency, weighted by what each adds and taken over inverse squares, is 95 cm⁻¹.", "The lowest optical vibration's kinetic energy is 59% Ba, 15% Ag and 11% Sc, and the highest one's 77% S and 19% Sc.", "The structure's symmetry forbids piezoelectricity."], "on_the_method": {"known_error": "In our tests against measurements, in r²SCAN, electronic permittivities over 5, in transition metals' compounds, were typically 16% too high (12 crystals), and static ones from 20 to 40 were 16% off (20, mostly measured at room temperature)."}}, "run_times": {"this_property": ["r²SCAN DFPT Γ-point phonons, permittivity and Born charges with their ground state (12 atoms, 81 k-points, further k-points of its own for the field's response): 2.4 min on 16 vCPUs (Intel Xeon)."]}}